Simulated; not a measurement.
{"material": "amorphous SiO₂/largely crystalline HfO₂ with an oxide layer of 50% Sc and 50% Te", "family": "dipole layers between amorphous silica and largely crystalline hafnia", "design": {"dopant": "Sc", "codopant": "Te", "share": 50}, "added_cations_1e14_per_cm2": {"Sc": 3.63, "Te": 3.63}, "method": "Learned potentials made this structure. NEP89 quenched the two films, and PET-MAD relaxed them, and then, with every mass set to 25 u, melted the middle of the stack at 5000 K, held it at 3200 K for 4.5 ps, cooled it to 1400 K in 9 ps and then to 100 K, and relaxed it. r²SCAN at 500 eV (PAW, Γ point, dipole correction) then relaxed it for up to 12 steps, towards 0.12 eV/Å. Atoms tagged 0 stayed where the potentials put them, and those tagged 2 moved as one body. The undoped stacks' and crystalline oxides' values were calculated beforehand in the DFT code, with the same PAW files. A threshold shift is the vacuum step of a blank, which is the same stack with a layer of HfO₂, less this stack's.", "check_against_measurements": "This method missed its check: for six elements, differences between mean shifts were 0.32 V off, where 0.25 was allowed and predicting no change gives 0.44. That supports a large change's direction, and not its size. The other quantities are unchecked. Measured with Sc alone, in other stacks: −0.05 V for a whole film of its oxide, with fixed charge taken out (Adachi et al., ECS Transactions 11(4), 157, 2007). No measured shift was compared for Te.", "limits": "There is no silicon channel, gate metal or fixed charge, and the layer was put at the interface by hand. The potentials have no explicit long-range electrostatics. PET-MAD's energies favour large dipoles more than r²SCAN's do, so it probably exaggerates differences between layers. The slab's free faces can set its gap. The melt's height is fixed by an assumed volume for each oxide, which the added thickness mostly repeats.", "note": "This is one small glass. Its step scatters from glass to glass by 0.6 to 1.2 V, depending on the layer, so only the mean of many is a prediction. A state's shares are as the DFT code divides it among the atoms, and another division would give other shares.", "zero_of_the_shifts": "The blank only adds HfO₂ to HfO₂, which should shift nothing, yet its vacuum step lies 0.26 ± 0.05 V from that of the stack with no layer, for an unknown cause. So the zero of these shifts is unsure by about that much, and those from the blank were mostly more negative than the measured ones.", "threshold_shift_of_all_cells_V": {"mean": -0.511, "standard_error": 0.065, "cells": 126, "mean_from_the_stack_with_no_layer": -0.248}, "r2SCAN": {"vacuum_step_hafnia_less_silica_eV": -1.494, "slab_gap_eV": 3.206, "highest_filled_state_shares": {"O": 0.95, "Si": 0.0, "Hf": 0.05, "Te": 0.0, "Sc": 0.0}, "lowest_empty_state_shares": {"O": 0.45, "Si": 0.01, "Hf": 0.02, "Te": 0.5, "Sc": 0.02}, "threshold_shift_V": 0.323, "largest_force_left_eV_per_angstrom": 0.112, "dopants": {"Sc": {"effective_coordination_number": 4.15, "oxygen_bond_angstrom": 2.032, "share_of_its_oxygens_on_Si": 0.46, "share_of_its_oxygens_on_Hf": 0.23}, "Te": {"effective_coordination_number": 3.03, "oxygen_bond_angstrom": 1.896, "share_of_its_oxygens_on_Si": 0.18, "share_of_its_oxygens_on_Hf": 0.36}}, "Si_O_Si_bridges": 44, "oxygens_on_one_Si": 8, "O_O_bonds": 0}, "structure_from_the_learned_potentials": {"cell_angstrom": [10.5, 10.5, 29.0], "elements": "O O O O O Si Si O O O O O O O Si O O Si O O O Si Si Si Si O O Si O O O Si O Si O O O O O O O Si O O O Si O Si O O Si Si O O Si O Si O O Si Si O O O Si O Si O O Si O Si Hf Hf Hf Hf Hf O O O O Hf O O Hf O Hf Hf Hf O O O O Hf O Hf O O O O O O O O O O O O O O O Hf Hf O Hf O Hf O O O Hf O Hf O O O O Hf O Hf O Hf Hf Hf O O O O O O O O O Hf Te O Te O Te Sc O O O O O O O O Te Sc O O Sc Sc O O", "tags": "1110111100111110000111101000101100000110110110000100000100101100011000012121212121222121221112221112222122112112122122121111221111112122122122111111111111111111111111", "positions_angstrom": [[3.015, 7.662, 13.418], [3.096, 0.843, 12.066], [2.542, 8.735, 10.786], [6.349, 4.383, 5.674], [6.948, 8.995, 9.128], [3.039, 7.522, 11.733], [1.882, 4.835, 11.519], [4.568, 7.222, 11.321], [3.03, 7.819, 6.026], [0.044, 4.913, 8.404], [10.374, 0.336, 9.828], [9.264, 3.752, 13.964], [8.024, 10.251, 11.156], [8.423, 4.419, 11.426], [4.339, 0.86, 13.124], [4.617, 9.996, 6.194], [5.6, 1.878, 5.68], [1.66, 4.864, 8.46], [2.139, 3.711, 7.428], [2.903, 4.327, 12.646], [7.24, 7.638, 11.345], [6.913, 3.806, 11.316], [2.514, 9.289, 9.255], [7.954, 4.515, 5.938], [6.022, 6.64, 10.853], [3.749, 8.804, 8.375], [10.024, 2.492, 7.36], [2.183, 3.877, 5.807], [6.548, 2.982, 9.942], [4.959, 3.397, 7.753], [0.568, 4.442, 17.657], [9.535, 3.681, 12.36], [3.728, 3.622, 5.377], [8.817, 10.15, 6.074], [9.662, 0.844, 5.342], [1.021, 2.878, 5.212], [1.15, 9.013, 8.373], [4.324, 2.28, 13.9], [6.255, 6.511, 9.243], [2.187, 6.271, 7.865], [0.403, 4.384, 11.952], [2.85, 1.444, 10.573], [5.723, 0.973, 8.153], [9.394, 8.471, 9.804], [2.663, 0.367, 9.405], [6.803, 7.678, 8.225], [1.872, 5.429, 5.399], [10.202, 9.527, 8.856], [5.679, 7.827, 7.056], [2.222, 4.566, 9.941], [5.149, 3.364, 6.126], [10.038, 2.383, 5.732], [9.385, 9.998, 7.575], [8.171, 4.303, 7.553], [5.798, 0.552, 6.57], [4.112, 2.302, 10.033], [9.48, 3.697, 8.302], [8.848, 3.365, 5.192], [9.626, 2.037, 11.975], [4.233, 8.568, 6.861], [7.918, 8.859, 10.44], [9.465, 2.868, 9.674], [7.244, 10.468, 6.191], [8.555, 5.945, 5.421], [9.135, 7.288, 6.141], [1.412, 2.204, 10.668], [5.35, 2.377, 8.973], [8.223, 7.359, 7.5], [0.26, 7.228, 6.318], [1.817, 6.752, 6.354], [8.934, 8.699, 5.339], [10.35, 1.782, 10.492], [0.932, 1.414, 23.372], [4.928, 4.927, 19.641], [3.527, 3.164, 22.287], [10.441, 8.379, 19.643], [8.775, 6.664, 22.264], [3.801, 3.173, 20.108], [2.41, 4.913, 21.992], [6.278, 6.641, 19.977], [7.655, 4.915, 21.979], [2.278, 3.126, 18.087], [4.897, 3.168, 23.76], [7.34, 10.158, 23.797], [6.192, 1.412, 23.383], [6.283, 10.23, 19.945], [3.528, 6.666, 22.284], [7.907, 2.946, 18.261], [8.773, 10.164, 22.263], [2.084, 3.162, 23.808], [6.558, 1.333, 18.021], [1.324, 8.554, 18.019], [6.51, 8.45, 18.139], [6.192, 4.914, 23.381], [10.142, 3.164, 23.739], [0.936, 4.911, 23.374], [6.491, 8.898, 14.672], [9.084, 1.296, 18.257], [5.921, 5.518, 17.775], [4.937, 1.42, 21.802], [4.937, 8.414, 21.8], [7.341, 6.664, 23.795], [2.082, 6.664, 23.801], [3.781, 10.225, 20.14], [7.656, 8.413, 21.976], [10.184, 1.417, 21.782], [6.249, 3.365, 19.464], [9.052, 3.08, 20.088], [10.185, 8.418, 21.784], [8.403, 3.357, 16.339], [7.908, 10.084, 16.421], [6.193, 8.411, 23.379], [7.709, 6.761, 18.548], [7.34, 3.165, 23.797], [0.936, 8.415, 23.372], [3.735, 6.752, 20.054], [3.525, 10.167, 22.284], [4.896, 10.167, 23.755], [5.622, 4.602, 15.087], [2.081, 10.165, 23.805], [2.498, 10.224, 18.561], [8.582, 4.939, 18.431], [5.142, 1.522, 19.59], [9.033, 8.364, 18.217], [10.143, 6.665, 23.738], [4.896, 6.666, 23.76], [3.747, 1.448, 18.1], [5.193, 8.468, 19.707], [7.604, 6.601, 16.184], [2.597, 6.893, 18.298], [1.021, 6.527, 19.521], [10.263, 4.844, 19.592], [8.773, 3.165, 22.264], [10.472, 1.397, 19.695], [2.409, 1.416, 21.989], [10.184, 4.912, 21.786], [1.094, 10.142, 20.0], [2.411, 8.418, 21.991], [4.935, 4.919, 21.801], [9.071, 10.102, 20.145], [10.14, 10.17, 23.737], [7.656, 1.413, 21.986], [9.08, 6.708, 20.157], [7.776, 10.133, 18.533], [1.7, 7.487, 14.848], [8.863, 10.134, 13.808], [5.729, 10.452, 15.679], [5.993, 5.138, 11.468], [8.422, 8.868, 15.062], [0.119, 4.154, 15.733], [1.256, 1.29, 18.033], [5.65, 0.396, 12.364], [1.873, 6.452, 11.525], [4.202, 10.325, 14.454], [0.726, 5.9, 14.688], [6.706, 1.313, 14.801], [2.036, 3.379, 15.853], [3.826, 8.555, 18.169], [5.762, 6.273, 16.042], [7.525, 0.803, 12.652], [2.85, 6.76, 16.13], [1.086, 3.191, 19.765], [7.305, 3.281, 14.717], [3.476, 3.841, 14.434], [6.923, 2.858, 12.645], [3.36, 4.929, 18.206]]}, "structure_after_r2SCAN": {"cell_angstrom": [10.5, 10.5, 29.0], "elements": "O O O O O Si Si O O O O O O O Si O O Si O O O Si Si Si Si O O Si O O O Si O Si O O O O O O O Si O O O Si O Si O O Si Si O O Si O Si O O Si Si O O O Si O Si O O Si O Si Hf Hf Hf Hf Hf O O O O Hf O O Hf O Hf Hf Hf O O O O Hf O Hf O O O O O O O O O O O O O O O Hf Hf O Hf O Hf O O O Hf O Hf O O O O Hf O Hf O Hf Hf Hf O O O O O O O O O Hf Te O Te O Te Sc O O O O O O O O Te Sc O O Sc Sc O O", "tags": "1110111100111110000111101000101100000110110110000100000100101100011000012121212121222121221112221112222122112112122122121111221111112122122122111111111111111111111111", "positions_angstrom": [[2.968, 7.832, 13.294], [3.054, 0.892, 11.984], [2.558, 8.897, 10.749], [6.349, 4.383, 5.674], [6.93, 9.012, 9.101], [3.022, 7.644, 11.641], [1.894, 4.984, 11.448], [4.55, 7.296, 11.266], [3.03, 7.819, 6.026], [0.044, 4.913, 8.404], [10.4, 0.326, 9.841], [9.255, 3.955, 13.805], [8.014, 10.342, 11.051], [8.448, 4.526, 11.257], [4.328, 0.982, 12.996], [4.617, 9.996, 6.194], [5.6, 1.878, 5.68], [1.66, 4.864, 8.46], [2.139, 3.711, 7.428], [2.934, 4.566, 12.584], [7.212, 7.724, 11.342], [6.933, 3.918, 11.206], [2.517, 9.371, 9.201], [7.954, 4.515, 5.938], [6.009, 6.718, 10.838], [3.749, 8.804, 8.375], [10.024, 2.492, 7.36], [2.183, 3.877, 5.807], [6.554, 3.048, 9.879], [4.959, 3.397, 7.753], [0.583, 4.799, 17.42], [9.547, 3.798, 12.22], [3.728, 3.622, 5.377], [8.817, 10.15, 6.074], [9.662, 0.844, 5.342], [1.021, 2.878, 5.212], [1.15, 9.013, 8.373], [4.3, 2.412, 13.75], [6.269, 6.521, 9.244], [2.187, 6.271, 7.865], [0.428, 4.482, 11.842], [2.835, 1.494, 10.488], [5.723, 0.973, 8.153], [9.38, 8.483, 9.806], [2.668, 0.456, 9.274], [6.803, 7.678, 8.225], [1.872, 5.429, 5.399], [10.202, 9.527, 8.856], [5.679, 7.827, 7.056], [2.278, 4.602, 9.915], [5.149, 3.364, 6.126], [10.038, 2.383, 5.732], [9.385, 9.998, 7.575], [8.171, 4.303, 7.553], [5.798, 0.552, 6.57], [4.131, 2.339, 10.024], [9.48, 3.697, 8.302], [8.848, 3.365, 5.192], [9.65, 2.133, 11.938], [4.233, 8.568, 6.861], [7.904, 8.917, 10.409], [9.425, 2.84, 9.646], [7.244, 10.468, 6.191], [8.555, 5.945, 5.421], [9.135, 7.288, 6.141], [1.403, 2.255, 10.58], [5.357, 2.385, 8.957], [8.223, 7.359, 7.5], [0.26, 7.228, 6.318], [1.817, 6.752, 6.354], [8.934, 8.699, 5.339], [10.352, 1.791, 10.461], [0.968, 1.776, 23.102], [4.943, 5.278, 19.385], [3.563, 3.526, 22.017], [10.468, 8.734, 19.372], [8.811, 7.026, 21.994], [3.822, 3.52, 19.845], [2.446, 5.274, 21.722], [6.313, 6.998, 19.707], [7.692, 5.277, 21.709], [2.309, 3.471, 17.847], [4.934, 3.53, 23.491], [7.376, 10.52, 23.527], [6.228, 1.774, 23.113], [6.315, 10.575, 19.69], [3.564, 7.028, 22.014], [7.924, 3.3, 18.055], [8.809, 10.526, 21.993], [2.12, 3.523, 23.538], [6.579, 1.687, 17.779], [1.343, 8.902, 17.75], [6.538, 8.806, 17.861], [6.228, 5.276, 23.111], [10.178, 3.525, 23.469], [0.972, 5.273, 23.104], [6.581, 9.147, 14.535], [9.109, 1.655, 18.019], [5.913, 5.874, 17.511], [4.973, 1.782, 21.532], [4.974, 8.776, 21.53], [7.377, 7.026, 23.525], [2.119, 7.026, 23.531], [3.811, 10.588, 19.859], [7.692, 8.775, 21.706], [10.22, 1.779, 21.512], [6.26, 3.721, 19.219], [9.08, 3.444, 19.835], [10.221, 8.78, 21.514], [8.421, 3.669, 16.144], [7.992, 10.441, 16.204], [6.23, 8.773, 23.109], [7.731, 7.108, 18.282], [7.376, 3.527, 23.527], [0.972, 8.777, 23.102], [3.771, 7.105, 19.796], [3.561, 10.529, 22.014], [4.932, 10.529, 23.486], [5.647, 4.804, 14.908], [2.118, 10.526, 23.535], [2.517, 10.573, 18.288], [8.598, 5.294, 18.178], [5.155, 1.868, 19.327], [9.063, 8.704, 17.936], [10.179, 7.027, 23.468], [4.932, 7.027, 23.49], [3.778, 1.802, 17.826], [5.221, 8.819, 19.433], [7.609, 6.856, 15.897], [2.614, 7.233, 18.061], [1.044, 6.885, 19.276], [10.286, 5.21, 19.333], [8.81, 3.526, 21.994], [10.514, 1.756, 19.435], [2.445, 1.778, 21.719], [10.221, 5.274, 21.516], [1.13, 10.492, 19.73], [2.448, 8.779, 21.721], [4.971, 5.28, 21.531], [9.111, 10.445, 19.879], [10.176, 10.532, 23.468], [7.692, 1.775, 21.716], [9.102, 7.075, 19.884], [7.813, 10.496, 18.296], [1.631, 7.744, 14.675], [8.927, 10.3, 13.628], [5.762, 10.653, 15.53], [6.005, 5.224, 11.467], [8.5, 9.13, 14.96], [0.119, 4.426, 15.529], [1.28, 1.648, 17.783], [5.633, 0.543, 12.213], [1.837, 6.601, 11.379], [4.235, 10.465, 14.339], [0.662, 6.171, 14.522], [6.699, 1.503, 14.623], [2.061, 3.673, 15.675], [3.849, 8.897, 17.902], [5.78, 6.527, 15.757], [7.514, 0.933, 12.527], [2.8, 7.052, 15.939], [1.108, 3.552, 19.516], [7.321, 3.475, 14.55], [3.55, 4.02, 14.314], [6.97, 2.98, 12.527], [3.384, 5.272, 17.961]]}, "run_times": ["melt and quench of 2 cells with the learned potential PET-MAD, 64 runs (166 atoms): 2,055 to 4,814 s each on 4 vCPUs (AMD EPYC, Intel Xeon).", "r²SCAN relaxation, 128 runs (166 atoms): 116 to 928 s each on 16 vCPUs (AMD EPYC, Intel Xeon).", "HSE06 single point, 4 runs (166 atoms): 445 to 542 s each on 16 vCPUs (AMD EPYC)."]}